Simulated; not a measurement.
{"formula": "KTl2CrBr6", "space_group": "R-3", "property": "magnetic ground state among collinear orders", "method": {"name": "r²SCAN+U+rVV10 (U = 1 eV on Cr)", "program": "dft", "known_error": "On oxides and halides with a U in our tests, it told rightly whether a magnet has a net moment or is an antiferromagnet in 158 of 184, missed measured ordered moments by 0.3 μB on average, and gave an order to 10 of 11 that really have none. Its competing phases and elements may have used any of our builds. Put on one zero, their energies agreed within 0.13 meV per atom in nine of ten, but about one magnetic run in fifty ended in another state."}, "notes": ["The moments are spins alone, and a site's is that within a sphere whose radius is about 0.4 of its atom's shortest bond.", "The values with spin–orbit coupling rest on a further run, with no atom moved and the spins started along c. All the others leave it out.", "In our tests on five chlorides and bromides, the gap in r²SCAN with a U was up to 1.5 eV too narrow."], "caution": "Some of these results are doubtful; see the notes after them.", "values": {"magnetic_order": "ferromagnetic", "kind_of_order_is_decided_in_this_method": true, "net_moment_μB_per_formula_unit": 3.0, "magnetisation_T": 0.11, "site_moments_μB": {"Cr": 2.89}, "with_spin_orbit": {"sizes_of_spin_moments_μB": {"Cr": 2.89}, "net_spin_moment_μB_per_formula_unit": 3.0}, "without_it_on_the_same_k_points": {"sizes_of_spin_moments_μB": {"Cr": 2.89}, "net_spin_moment_μB_per_formula_unit": 3.0}, "list_of_orders": [{"order": "parallel spins", "energy_meV_per_magnetic_atom": 0}, {"order": "spins opposed in 1/3 of the Cr–Cr pairs at 7.34 Å", "energy_meV_per_magnetic_atom": 0.5}, {"order": "spins opposed in 2/3 of the Cr–Cr pairs at 7.34 Å", "energy_meV_per_magnetic_atom": 0.9}, {"order": "spins opposed in 5/6 of the Cr–Cr pairs at 7.34 Å", "energy_meV_per_magnetic_atom": 1.1}, {"order": "spins opposed in all of the Cr–Cr pairs at 7.34 Å", "energy_meV_per_magnetic_atom": 1.3}]}, "structure": {"cell": {"a": 8.085, "c": 16.987}, "sites": [["K", "3a", 0, 0, 0], ["Tl", "6c", 0, 0, 0.2594], ["Cr", "3b", 0, 0, 0.5], ["Br", "18f", 0.0475, 0.2752, 0.5852]], "relaxed_in": "r²SCAN+U+rVV10 (U = 1 eV on Cr)", "starting_structure": "a calculated one from the Alexandria database"}, "ground_state": {"method": "r²SCAN+U+rVV10", "program": "dft", "energy_above_hull_meV_per_atom": 33}, "notes_on_the_results": {"notes": ["By their coarse meshes of k-points, the list's energies can be several meV off.", "The crystal's relaxation moved far from the starting structure.", "The crystal's relaxation began in space group R3 with 10 atoms in the primitive cell, and ended within 0.03 Å of the higher symmetry of space group R-3.", "The spins lie 7.3 Å or more apart and hardly couple, so they would be paramagnetic at all but the lowest temperatures.", "This is the lowest state found from nine collinear starts. The list's distances and energies, per Cr, are from rougher runs with fewer k-points, on the structure relaxed from parallel spins. With the two compared states relaxed and with the full k-points, the best other state lies 0.5 meV per Cr higher. The list leaves out the state without moments, which lies at +3362."]}}